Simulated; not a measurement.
{"formula": "Na2NiH4", "space_group": "I4/mmm", "property": "relaxed structure and formation energy", "method": {"name": "r²SCAN", "program": "dft", "known_error": "On compounds other than oxides and halides in our tests, it missed measured formation enthalpies by 0.06 eV per atom and volumes by 1.6% on average. Its competing phases and elements may have used any of our builds. Put on one zero, their energies agreed within 0.13 meV per atom in nine of ten, but about one magnetic run in fifty ended in another state."}, "notes": ["A learned potential took the relaxation's first steps, and DFT finished it. No distortion of lower symmetry was looked for, except any that an order of spins or orbitals brings, so the crystal may be unstable against one.", "The hull is built from a list of measured and predicted phases of these elements, in the same method. Most of those were relaxed by a learned potential and then loosely by DFT, which in a few left the potential's cell as it was.", "In our tests the cohesive energies of 22 transition metals missed by 0.4 eV per atom on average, and a compound carries its elements' errors in proportion.", "The formation energy leaves out zero-point energy, which matters with so much hydrogen.", "Through its 8 H, Na shares faces with 2 Na, edges with 4 Na and 4 Ni, and corners with 8 Na. Through its 4 H, Ni shares edges with 8 Na.", "The formation energy is relative to bcc Na, ferromagnetic fcc Ni and H₂ molecules.", "Our list of phases has no other structure of this formula, so none was compared.", "The gap in r²SCAN is typically 20 to 30% too narrow, by our tests."], "values": {"formation_energy_eV_per_atom": -0.23, "energy_above_hull_meV_per_atom": 18, "cohesive_energy_eV_per_atom": 2.54, "band_gap_eV": 1.4, "gap_is_direct": true, "least_direct_gap_eV": 1.4, "density_g_per_cm3": 2.17, "volume_Å3_per_atom": 11.86, "magnetic_order": "none", "dimensions_of_bonding": 3, "is_polar": false, "nearest_neighbours_Å": {"Ni–H": 1.51, "Na–H": 2.42}, "neighbours": {"Na": "8 H at 2.42 Å [distorted NaH₈ cube]", "Ni": "4 H at 1.51 Å [NiH₄ square]", "H": "1 Ni at 1.51 Å and 4 Na at 2.42 Å"}, "shortest_distances_of_other_pairs_Å": {"Na–Ni": 3.01, "Na–Na": 3.18}, "lowest_mixture_of_other_formulas": [{"formula": "Na2NiH5", "space_group": "P4/mmm", "share_of_atoms": 0.762, "formation_energy_eV_per_atom": -0.253, "structure_is_from": "Alexandria"}, {"formula": "NaH", "space_group": "Fm-3m", "share_of_atoms": 0.191, "formation_energy_eV_per_atom": -0.288, "structure_is_from": "the Materials Project"}, {"formula": "Ni", "share_of_atoms": 0.048}], "energy_above_that_mixture_meV_per_atom": 18}, "structure": {"cell": {"a": 5.112, "c": 6.355}, "sites": [["Na", "4d", 0, 0.5, 0.25], ["Ni", "2a", 0, 0, 0], ["H", "8h", 0.2095, 0.2095, 0]], "relaxed_in": "r²SCAN", "before_relaxation": {"source": "a calculated one from the Alexandria database", "space_group": "I4/mmm", "cell": {"a": 5.151, "c": 6.417}, "sites": [["Na", "4d", 0, 0.5, 0.25], ["Ni", "2a", 0, 0, 0], ["H", "8h", 0.21, 0.21, 0]]}}, "notes_on_the_results": {"notes": ["The relaxed crystal is itself among the listed phases, one built by analogy with a form of Na₂PdH₄.", "No moments survive from a start with parallel spins.", "The band gap is direct, at the zone-boundary point k = (0, 0, 1). Here k is in the reciprocal axes of the conventional cell."]}, "run_times": {"relaxation_and_ground_state": ["The learned potential PET-OMat, first guess at the structure, which DFT may not use (7 atoms): 11 s on 4 vCPUs (AMD EPYC).", "r²SCAN single point, 2 runs (7 atoms): 5 s (432 k-points) and 10 s (5×5×5 k-mesh, spin-polarised) on 4 vCPUs (Intel Xeon).", "r²SCAN relaxation (7 atoms, 5×5×5 k-mesh, 5 steps): 11 s on 4 vCPUs (Intel Xeon).", "r²SCAN single point with band energies, 3 runs (7 atoms, 5×5×5 k-mesh): from 5 s (bands at 12 k-points) to 10 s (bands at 94 k-points) on 4 vCPUs (Intel Xeon), summing to 22 s.", "Together these used 3.9 vCPU-minutes."]}}